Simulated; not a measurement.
{"formula": "CsRb2PuF6", "space_group": "P2_1/c", "property": "effective masses", "method": {"name": "r²SCAN without spin–orbit coupling or phonons, as the bare bands' conductivity masses, averaged over each edge's carriers at 300 K", "program": "The DFT code and BoltzTraP2 26.3.1"}, "notes": ["A carrier's mass is the harmonic mean over directions.", "The distance to the next band is the least at one k-point, among the states within 0.1 eV of the edge.", "A density-of-states mass is that of one band with both spins which would hold as many carriers.", "The moments are held in their order, which a real crystal may have lost at 300 K. Another order, even of nearly the same energy, can halve or double a heavy mass.", "Values are capped at 50 mₑ. A heavier mass is only rough, and the interpolation's noise can make it far too light.", "In reality an actinide's 5f bands are much changed by spin–orbit coupling and by correlation, which are left out, so the figures for any edge that is made of them are only a rough guide.", "Coordinates of k are in the reciprocal axes of the conventional cell.", "The remaining notes are on the crystal's structure and ground state.", "A partly filled 5f shell has several states in r²SCAN, and a calculation can end in one that is up to 0.1 eV per atom above the lowest, with another gap and another ranking of the magnetic orders.", "r²SCAN puts the filled 5f levels of plutonium too high and the empty ones too low, so the real gap may be much wider than r²SCAN's, as it was by 1.5 to 2 eV in our tests of three dioxides.", "With spin–orbit coupling a gap in r²SCAN is usually too narrow, so it needn't be nearer the real one than the gap without.", "r²SCAN can choose the wrong magnetic order, or give one to a crystal that really has none."], "caution": "Some of these results are doubtful; see the notes after them.", "structure": {"cell": {"a": 6.803, "b": 7.147, "c": 11.478, "beta": 124.02}, "sites": [["Cs", "2a", 0, 0, 0], ["Rb", "4e", 0.2161, 0.0416, 0.7296], ["Pu", "2d", 0.5, 0, 0.5], ["F", "4e", 0.1843, 0.1557, 0.4712], ["F", "4e", 0.2325, 0.7475, 0.8969], ["F", "4e", 0.4188, 0.1011, 0.2891]], "relaxed_in": "r²SCAN", "starting_structure": "a calculated one from the Alexandria database"}, "values": {"electron_mass_mₑ": "over 50", "electron_masses_by_direction_mₑ": {"along b": "over 50", "at 10° from c": "over 50", "at 10° from the normal to the bc plane": "over 50"}, "electron_density_of_states_mass_mₑ": 22, "effective_density_of_conduction_states_at_300_K_per_cm3": 2.6e+21, "conduction_bottom_at": "zone-boundary point k = (0.5, 0, 0)", "distance_to_the_next_conduction_band_of_its_spin_eV": 0.0, "distance_to_the_conduction_bottom_of_the_other_spin_eV": 0.3, "hole_mass_mₑ": "over 50", "hole_masses_by_direction_mₑ": {"at 3° from a": "over 50", "at 3° from the normal to the ab plane": "over 50", "along b": "over 50"}, "hole_density_of_states_mass_mₑ": 24, "effective_density_of_valence_states_at_300_K_per_cm3": 2.9e+21, "valence_top_at": "Γ", "distance_to_the_next_valence_band_of_its_spin_eV": 0.0, "distance_to_the_valence_top_of_the_other_spin_eV": "over 3"}, "ground_state": {"method": "r²SCAN", "program": "dft", "energy_above_hull_meV_per_atom": 33, "magnetic_order": "ferromagnetic", "kind_of_order_is_decided_in_this_method": false}, "notes_on_the_results": {"notes": ["Electrons, whose edge lies at the zone-boundary point k = (0.5, 0, 0): 170 mₑ along b, 180 at 10° from c and 390 at 10° from the normal to the bc plane, with a harmonic mean of 210. Their density-of-states mass, that of one band with both spins which would hold as many carriers as all their valleys do, is 22.0 mₑ. At the edge's own wavevector, the next band of its spin lies 0.02 eV higher. Among the states within 0.1 eV of the edge, that vertical distance falls to zero. The other spin's edge lies about 0.30 eV higher.", "Holes, whose edge lies at Γ: 560 mₑ at 3° from a, 2500 at 3° from the normal to the ab plane and 3100 along b, with a harmonic mean of 1200. Their density-of-states mass, that of one band with both spins which would hold as many carriers as all their valleys do, is 23.7 mₑ. At the edge's own wavevector, the next band of its spin lies 0.01 eV lower. Among the states within 0.1 eV of the edge, that vertical distance falls to zero. The other spin's edge lies about 5.01 eV lower.", "HSE06 puts the conduction bottom at Γ, so the electrons' masses may differ from these.", "The gap of these bands, 1.34 eV, is well under HSE06's, 3.29, so their edges may be other states than the real ones, or have other shapes.", "The remaining notes are on the crystal's structure and ground state.", "The ground state's moments on plutonium are the spins alone, without the orbital moments that spin–orbit coupling brings. The real moments on plutonium, and their order, may be quite different, or they may vanish.", "The magnetic order is undecided, since the lowest states are too close to rank with confidence."], "on_the_method": {"known_error": "We have no test on magnets or on bands as narrow as its electrons' and holes', whose masses depend strongly on the functional, and whose real carriers often hop as small polarons."}}, "run_times": {"this_property": ["r²SCAN single point with band energies, 5 runs (20 atoms, 100 k-points, spin-polarised): from 2.2 min (bands at 19 k-points) to 5.5 min (bands at 320 k-points) on 16 vCPUs (Intel Xeon), summing to 18 min.", "BoltzTraP2, band interpolation and Boltzmann transport (20 atoms, 12 bands, 103 irreducible k-points): 4 s on 4 vCPUs (Intel Xeon).", "Together these used 4.8 vCPU-hours."]}}